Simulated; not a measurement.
{"formula": "TaV2Sn", "space_group": "P4/mmm", "property": "magnetic moments under pressure", "method": {"name": "r²SCAN, from cells of slightly less and more volume with the shape and atoms relaxed, at 0 K", "program": "dft", "known_error": "In our tests of r²SCAN on three strongly magnetic metals, the net moment's fall with pressure was within 12% of the measured one in two of them, but three times too small in YFe₂, and in 29 crystals whose d ln m/d ln V was 1 or more, another meta-GGA found no magnetic order in half, and typically differed by a factor of two in the rest."}, "notes": ["r²SCAN can give V, Cr or Mn moments that are too large, or that the real metal lacks, and may then make it far too soft. In one test, on ten metals in which a third or more of the atoms were of those elements and had at least 1 μB, three bulk moduli were 24 to 43% below the measured ones, and the rest within 18%.", "The values leave out spin–orbit coupling.", "The remaining notes are on the crystal's structure and ground state.", "r²SCAN can give a metal moments that are too large, or that the real one lacks, and can choose the wrong order.", "r²SCAN's large moments on V made several metals' volumes over 5% too large in our tests."], "structure": {"cell": {"a": 3.351, "c": 5.998}, "sites": [["Ta", "1a", 0, 0, 0], ["V", "2h", 0.5, 0.5, 0.233], ["Sn", "1b", 0, 0, 0.5]], "relaxed_in": "r²SCAN", "starting_structure": "a calculated one from the Alexandria database"}, "values": {"log_moment_slope_with_log_volume": 2.88, "hydrostatic_bulk_modulus_GPa": 126}, "ground_state": {"method": "r²SCAN", "program": "dft", "energy_above_hull_meV_per_atom": 42, "magnetic_order": "antiferromagnetic"}, "notes_on_the_results": {"notes": ["With 2% less and more volume (steps of 0.02 in ln V), and the shape and atoms relaxed, in the same magnetic order, the pressure changes by +2.67 and −2.39 GPa, which is a bulk modulus of 126 GPa. Each 1% of volume changes a by 0.32% and c by 0.36%.", "The integral of the spin density's size, which is 1.08 μB per atom, changes by −5.89% when squeezed and by +5.64% when stretched, so d ln m/d ln V is 2.88."]}, "run_times": {"this_property": ["r²SCAN relaxation in a fixed cell, 5 runs (8 atoms, 640 k-points, spin-polarised): from 9 s (1 step) to 27 s (3 steps) on 16 vCPUs, summing to 1.7 min."]}}